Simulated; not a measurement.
{"series": "on hydroxylated monoclinic HfO₂(-111), with 2.3 terminal OH and 2.3 bridging OH per nm²: SiL₄ binds at O–H and loses L as HL", "what_changes": "the ligand L", "about": "These values are gathered from the members' own records, and the series may have further members that aren't given here. A pair of members is compared in the methods that have both. The methods disagree on it if two put it in opposite orders, each by more than any stated margin, and it's otherwise too close to tell if one is within that margin. Signs are counted likewise. A percentage is null where the mean size is within the margin. Agreement between methods doesn't show that they're right.", "quantities": [{"quantity": "the barrier from the lowest earlier minimum on the surface to the saddle, in eV", "methods_and_checks": ["Plane-wave PAW DFT on slabs in VASP 6.6.1, with no zero-point terms. A learned potential proposed the structures, r²SCAN+rVV10 converged them, and any other method is a single point on those. This sort of step missed our check against measurements. Against 4 measured apparent activation energies, of silanes with silica's OH and of water with Al–CH₃, with zero-point terms added, r²SCAN+rVV10 was off by 0.27 eV on average (31% of their mean size), and too low in 2. On the same structures the error was 0.26 eV (30%) in HSE06-D3(BJ), 0.28 eV (33%) in rev-vdW-DF2, 0.48 eV (56%) in RPBE. Of 5 differences over 0.3 eV between those cases, r²SCAN+rVV10 had the right sign in 3, and was off by 0.45 eV (55%) on average. One reference was measured in supercritical CO₂, and one is our slope through two measured rates. No barrier of a metal precursor, or on a nitride, was checked. As a rough test of energies, one molecule's ligand exchanges in r²SCAN+rVV10 released this share of a whole cycle's measured heat, which includes the film's condensation: 72% for Al₂O₃. These checks, and any counts of repeated searches, are from calculations in our DFT code, another code. On our DFT code's structures for 81 cases, VASP's barriers and energies differed from that code's by a mean 0.016 eV in r²SCAN+rVV10 (1.4% of their mean size), by 0.009 eV or less in HSE06-D3(BJ) and RPBE (under 1%), and by 0.031 eV in rev-vdW-DF2 (3%). In the 38 quickest of 64 cases that were repeated whole, r²SCAN+rVV10's values differed by a median 0.013 eV (1%). But three of those searches ended with another path or site, and had values up to fourfold, or 1.5 eV, apart. RPBE has no dispersion term, so can put a state that dispersion binds, as it does a large adsorbed molecule, far too high. The methods' agreement is therefore also counted without it."], "members": [{"member": "Br", "note": "Its value was withheld."}, {"member": "H", "note": "Its own record lists a doubt. Its saddle is very loose, or another motion's.", "r²SCAN+rVV10": 0.58, "HSE06-D3(BJ)": 0.6, "rev-vdW-DF2": 0.58, "RPBE": 0.6}, {"member": "I", "note": "Its own record lists a doubt. Its barrier is out of a deeper well, in which a ligand has passed to the surface.", "r²SCAN+rVV10": 0.7, "HSE06-D3(BJ)": 0.77, "rev-vdW-DF2": 0.6, "RPBE": 0.4}], "agreement": {"margin": 0.03, "all methods but RPBE": {"on_each_member's_sign": {"agree": 2, "disagree": 0}, "on_each_pair's_order": {"agree": 0, "disagree": 0, "too_close_to_tell": 1}}, "all methods": {"on_each_member's_sign": {"agree": 2, "disagree": 0}, "on_each_pair's_order": {"agree": 0, "disagree": 1}}, "HSE06-D3(BJ) against r²SCAN+rVV10": {"on_each_member's_sign": {"agree": 2, "disagree": 0}, "on_each_pair's_order": {"agree": 1, "disagree": 0}, "mean_difference": 0.045, "mean_absolute_difference_as_percent_of_the_mean_size": 7.0, "mean_absolute_difference_in_changes_between_members_as_percent_of_their_mean_size": 41.7}, "rev-vdW-DF2 against r²SCAN+rVV10": {"on_each_member's_sign": {"agree": 2, "disagree": 0}, "on_each_pair's_order": {"agree": 0, "disagree": 0, "too_close_to_tell": 1}, "mean_difference": -0.05, "mean_absolute_difference_as_percent_of_the_mean_size": 7.8, "mean_absolute_difference_in_changes_between_members_as_percent_of_their_mean_size": 83.3}, "RPBE against r²SCAN+rVV10": {"on_each_member's_sign": {"agree": 2, "disagree": 0}, "on_each_pair's_order": {"agree": 0, "disagree": 1}, "mean_difference": -0.14, "mean_absolute_difference_as_percent_of_the_mean_size": 25.0, "mean_absolute_difference_in_changes_between_members_as_percent_of_their_mean_size": 266.7}}}, {"quantity": "the largest rise on the whole way from the reactants to the products, any desorption included, in eV", "methods_and_checks": ["Plane-wave PAW DFT on slabs in VASP 6.6.1, with no zero-point terms. A learned potential proposed the structures, r²SCAN+rVV10 converged them, and any other method is a single point on those. This sort of step missed our check against measurements. Against 4 measured apparent activation energies, of silanes with silica's OH and of water with Al–CH₃, with zero-point terms added, r²SCAN+rVV10 was off by 0.27 eV on average (31% of their mean size), and too low in 2. On the same structures the error was 0.26 eV (30%) in HSE06-D3(BJ), 0.28 eV (33%) in rev-vdW-DF2, 0.48 eV (56%) in RPBE. Of 5 differences over 0.3 eV between those cases, r²SCAN+rVV10 had the right sign in 3, and was off by 0.45 eV (55%) on average. One reference was measured in supercritical CO₂, and one is our slope through two measured rates. No barrier of a metal precursor, or on a nitride, was checked. As a rough test of energies, one molecule's ligand exchanges in r²SCAN+rVV10 released this share of a whole cycle's measured heat, which includes the film's condensation: 72% for Al₂O₃. These checks, and any counts of repeated searches, are from calculations in our DFT code, another code. On our DFT code's structures for 81 cases, VASP's barriers and energies differed from that code's by a mean 0.016 eV in r²SCAN+rVV10 (1.4% of their mean size), by 0.009 eV or less in HSE06-D3(BJ) and RPBE (under 1%), and by 0.031 eV in rev-vdW-DF2 (3%). In the 38 quickest of 64 cases that were repeated whole, r²SCAN+rVV10's values differed by a median 0.013 eV (1%). But three of those searches ended with another path or site, and had values up to fourfold, or 1.5 eV, apart. RPBE has no dispersion term, so can put a state that dispersion binds, as it does a large adsorbed molecule, far too high. The methods' agreement is therefore also counted without it."], "members": [{"member": "Br", "note": "Its value was withheld."}, {"member": "H", "note": "Its own record lists a doubt. Its saddle is very loose, or another motion's.", "r²SCAN+rVV10": 0.58, "HSE06-D3(BJ)": 0.6, "rev-vdW-DF2": 0.58, "RPBE": 1.16}, {"member": "I", "note": "Its own record lists a doubt. Its barrier is out of a deeper well, in which a ligand has passed to the surface.", "r²SCAN+rVV10": 1.14, "HSE06-D3(BJ)": 1.35, "rev-vdW-DF2": 1.01, "RPBE": 0.57}], "agreement": {"margin": 0.03, "all methods but RPBE": {"on_each_member's_sign": {"agree": 2, "disagree": 0}, "on_each_pair's_order": {"agree": 1, "disagree": 0}}, "all methods": {"on_each_member's_sign": {"agree": 2, "disagree": 0}, "on_each_pair's_order": {"agree": 0, "disagree": 1}}, "HSE06-D3(BJ) against r²SCAN+rVV10": {"on_each_member's_sign": {"agree": 2, "disagree": 0}, "on_each_pair's_order": {"agree": 1, "disagree": 0}, "mean_difference": 0.115, "mean_absolute_difference_as_percent_of_the_mean_size": 13.4, "mean_absolute_difference_in_changes_between_members_as_percent_of_their_mean_size": 33.9}, "rev-vdW-DF2 against r²SCAN+rVV10": {"on_each_member's_sign": {"agree": 2, "disagree": 0}, "on_each_pair's_order": {"agree": 1, "disagree": 0}, "mean_difference": -0.065, "mean_absolute_difference_as_percent_of_the_mean_size": 7.6, "mean_absolute_difference_in_changes_between_members_as_percent_of_their_mean_size": 23.2}, "RPBE against r²SCAN+rVV10": {"on_each_member's_sign": {"agree": 2, "disagree": 0}, "on_each_pair's_order": {"agree": 0, "disagree": 1}, "mean_difference": 0.005, "mean_absolute_difference_as_percent_of_the_mean_size": 66.9, "mean_absolute_difference_in_changes_between_members_as_percent_of_their_mean_size": 205.4}}}, {"quantity": "the saddle's energy from the gas, in eV", "methods_and_checks": ["Plane-wave PAW DFT on slabs in VASP 6.6.1, with no zero-point terms. A learned potential proposed the structures, r²SCAN+rVV10 converged them, and any other method is a single point on those. This sort of step missed our check against measurements. Against 4 measured apparent activation energies, of silanes with silica's OH and of water with Al–CH₃, with zero-point terms added, r²SCAN+rVV10 was off by 0.27 eV on average (31% of their mean size), and too low in 2. On the same structures the error was 0.26 eV (30%) in HSE06-D3(BJ), 0.28 eV (33%) in rev-vdW-DF2, 0.48 eV (56%) in RPBE. Of 5 differences over 0.3 eV between those cases, r²SCAN+rVV10 had the right sign in 3, and was off by 0.45 eV (55%) on average. One reference was measured in supercritical CO₂, and one is our slope through two measured rates. No barrier of a metal precursor, or on a nitride, was checked. As a rough test of energies, one molecule's ligand exchanges in r²SCAN+rVV10 released this share of a whole cycle's measured heat, which includes the film's condensation: 72% for Al₂O₃. These checks, and any counts of repeated searches, are from calculations in our DFT code, another code. On our DFT code's structures for 81 cases, VASP's barriers and energies differed from that code's by a mean 0.016 eV in r²SCAN+rVV10 (1.4% of their mean size), by 0.009 eV or less in HSE06-D3(BJ) and RPBE (under 1%), and by 0.031 eV in rev-vdW-DF2 (3%). In the 38 quickest of 64 cases that were repeated whole, r²SCAN+rVV10's values differed by a median 0.013 eV (1%). But three of those searches ended with another path or site, and had values up to fourfold, or 1.5 eV, apart. RPBE has no dispersion term, so can put a state that dispersion binds, as it does a large adsorbed molecule, far too high. The methods' agreement is therefore also counted without it."], "members": [{"member": "Br", "note": "Its value was withheld."}, {"member": "H", "note": "Its own record lists a doubt. Its saddle is very loose, or another motion's.", "r²SCAN+rVV10": 0.01, "HSE06-D3(BJ)": -0.12, "rev-vdW-DF2": 0.25, "RPBE": 1.16}, {"member": "I", "note": "Its own record lists a doubt. Its barrier is out of a deeper well, in which a ligand has passed to the surface. Its saddle is very loose, or another motion's.", "r²SCAN+rVV10": -1.16, "HSE06-D3(BJ)": -1.69, "rev-vdW-DF2": -1.01, "RPBE": 0.57}], "agreement": {"margin": 0.03, "all methods but RPBE": {"on_each_member's_sign": {"agree": 1, "disagree": 1}, "on_each_pair's_order": {"agree": 1, "disagree": 0}}, "all methods": {"on_each_member's_sign": {"agree": 0, "disagree": 2}, "on_each_pair's_order": {"agree": 1, "disagree": 0}}, "HSE06-D3(BJ) against r²SCAN+rVV10": {"on_each_member's_sign": {"agree": 1, "disagree": 0, "too_close_to_tell": 1}, "on_each_pair's_order": {"agree": 1, "disagree": 0}, "mean_difference": -0.33, "mean_absolute_difference_as_percent_of_the_mean_size": 56.4, "mean_absolute_difference_in_changes_between_members_as_percent_of_their_mean_size": 34.2}, "rev-vdW-DF2 against r²SCAN+rVV10": {"on_each_member's_sign": {"agree": 1, "disagree": 0, "too_close_to_tell": 1}, "on_each_pair's_order": {"agree": 1, "disagree": 0}, "mean_difference": 0.195, "mean_absolute_difference_as_percent_of_the_mean_size": 33.3, "mean_absolute_difference_in_changes_between_members_as_percent_of_their_mean_size": 7.7}, "RPBE against r²SCAN+rVV10": {"on_each_member's_sign": {"agree": 0, "disagree": 1, "too_close_to_tell": 1}, "on_each_pair's_order": {"agree": 1, "disagree": 0}, "mean_difference": 1.44, "mean_absolute_difference_as_percent_of_the_mean_size": 246.2, "mean_absolute_difference_in_changes_between_members_as_percent_of_their_mean_size": 49.6}}}, {"quantity": "the adsorption energy, in eV", "methods_and_checks": ["Plane-wave PAW DFT on slabs in VASP 6.6.1, with no zero-point terms. A learned potential proposed the structures, r²SCAN+rVV10 converged them, and any other method is a single point on those. This sort of step missed our check against measurements. Against 4 measured apparent activation energies, of silanes with silica's OH and of water with Al–CH₃, with zero-point terms added, r²SCAN+rVV10 was off by 0.27 eV on average (31% of their mean size), and too low in 2. On the same structures the error was 0.26 eV (30%) in HSE06-D3(BJ), 0.28 eV (33%) in rev-vdW-DF2, 0.48 eV (56%) in RPBE. Of 5 differences over 0.3 eV between those cases, r²SCAN+rVV10 had the right sign in 3, and was off by 0.45 eV (55%) on average. One reference was measured in supercritical CO₂, and one is our slope through two measured rates. No barrier of a metal precursor, or on a nitride, was checked. As a rough test of energies, one molecule's ligand exchanges in r²SCAN+rVV10 released this share of a whole cycle's measured heat, which includes the film's condensation: 72% for Al₂O₃. These checks, and any counts of repeated searches, are from calculations in our DFT code, another code. On our DFT code's structures for 81 cases, VASP's barriers and energies differed from that code's by a mean 0.016 eV in r²SCAN+rVV10 (1.4% of their mean size), by 0.009 eV or less in HSE06-D3(BJ) and RPBE (under 1%), and by 0.031 eV in rev-vdW-DF2 (3%). In the 38 quickest of 64 cases that were repeated whole, r²SCAN+rVV10's values differed by a median 0.013 eV (1%). But three of those searches ended with another path or site, and had values up to fourfold, or 1.5 eV, apart. RPBE has no dispersion term, so can put a state that dispersion binds, as it does a large adsorbed molecule, far too high. The methods' agreement is therefore also counted without it."], "members": [{"member": "Br", "note": "Its own record lists a doubt.", "r²SCAN+rVV10": -1.69, "HSE06-D3(BJ)": -2.05, "rev-vdW-DF2": -1.35, "RPBE": 0.75}, {"member": "H", "note": "Its own record lists a doubt.", "r²SCAN+rVV10": -0.57, "HSE06-D3(BJ)": -0.73, "rev-vdW-DF2": -0.33, "RPBE": 0.56}, {"member": "I", "note": "Its own record lists a doubt. In its adsorbed state a bond of the surface's own has already changed. Its barrier is out of a deeper well, in which a ligand has passed to the surface.", "r²SCAN+rVV10": -1.31, "HSE06-D3(BJ)": -1.88, "rev-vdW-DF2": -1.11, "RPBE": 0.43}], "agreement": {"margin": 0.03, "all methods but RPBE": {"on_each_member's_sign": {"agree": 3, "disagree": 0}, "on_each_pair's_order": {"agree": 3, "disagree": 0}}, "all methods": {"on_each_member's_sign": {"agree": 0, "disagree": 3}, "on_each_pair's_order": {"agree": 1, "disagree": 2}}, "HSE06-D3(BJ) against r²SCAN+rVV10": {"on_each_member's_sign": {"agree": 3, "disagree": 0}, "on_each_pair's_order": {"agree": 3, "disagree": 0}, "mean_difference": -0.363, "mean_absolute_difference_as_percent_of_the_mean_size": 30.5, "mean_absolute_difference_in_changes_between_members_as_percent_of_their_mean_size": 36.6}, "rev-vdW-DF2 against r²SCAN+rVV10": {"on_each_member's_sign": {"agree": 3, "disagree": 0}, "on_each_pair's_order": {"agree": 3, "disagree": 0}, "mean_difference": 0.26, "mean_absolute_difference_as_percent_of_the_mean_size": 21.8, "mean_absolute_difference_in_changes_between_members_as_percent_of_their_mean_size": 12.5}, "RPBE against r²SCAN+rVV10": {"on_each_member's_sign": {"agree": 0, "disagree": 3}, "on_each_pair's_order": {"agree": 1, "disagree": 2}, "mean_difference": 1.77, "mean_absolute_difference_as_percent_of_the_mean_size": 148.7, "mean_absolute_difference_in_changes_between_members_as_percent_of_their_mean_size": 117.0}}}, {"quantity": "the reaction energy, in eV", "methods_and_checks": ["Plane-wave PAW DFT on slabs in VASP 6.6.1, with no zero-point terms. A learned potential proposed the structures, r²SCAN+rVV10 converged them, and any other method is a single point on those. This sort of step missed our check against measurements. Against 4 measured apparent activation energies, of silanes with silica's OH and of water with Al–CH₃, with zero-point terms added, r²SCAN+rVV10 was off by 0.27 eV on average (31% of their mean size), and too low in 2. On the same structures the error was 0.26 eV (30%) in HSE06-D3(BJ), 0.28 eV (33%) in rev-vdW-DF2, 0.48 eV (56%) in RPBE. Of 5 differences over 0.3 eV between those cases, r²SCAN+rVV10 had the right sign in 3, and was off by 0.45 eV (55%) on average. One reference was measured in supercritical CO₂, and one is our slope through two measured rates. No barrier of a metal precursor, or on a nitride, was checked. As a rough test of energies, one molecule's ligand exchanges in r²SCAN+rVV10 released this share of a whole cycle's measured heat, which includes the film's condensation: 72% for Al₂O₃. These checks, and any counts of repeated searches, are from calculations in our DFT code, another code. On our DFT code's structures for 81 cases, VASP's barriers and energies differed from that code's by a mean 0.016 eV in r²SCAN+rVV10 (1.4% of their mean size), by 0.009 eV or less in HSE06-D3(BJ) and RPBE (under 1%), and by 0.031 eV in rev-vdW-DF2 (3%). In the 38 quickest of 64 cases that were repeated whole, r²SCAN+rVV10's values differed by a median 0.013 eV (1%). But three of those searches ended with another path or site, and had values up to fourfold, or 1.5 eV, apart. RPBE has no dispersion term, so can put a state that dispersion binds, as it does a large adsorbed molecule, far too high. The methods' agreement is therefore also counted without it."], "members": [{"member": "Br", "note": "Its own record lists a doubt.", "r²SCAN+rVV10": -1.33, "HSE06-D3(BJ)": -1.64, "rev-vdW-DF2": -1.11, "RPBE": 0.08}, {"member": "H", "note": "Its own record lists a doubt. In rev-vdW-DF2 and RPBE another of its products lies lower.", "r²SCAN+rVV10": -1.22, "HSE06-D3(BJ)": -1.3, "rev-vdW-DF2": -0.96, "RPBE": -0.23}, {"member": "I", "note": "Its own record lists a doubt. Its barrier is out of a deeper well, in which a ligand has passed to the surface.", "r²SCAN+rVV10": -1.39, "HSE06-D3(BJ)": -1.75, "rev-vdW-DF2": -1.2, "RPBE": -0.18}], "agreement": {"margin": 0.03, "all methods but RPBE": {"on_each_member's_sign": {"agree": 3, "disagree": 0}, "on_each_pair's_order": {"agree": 3, "disagree": 0}}, "all methods": {"on_each_member's_sign": {"agree": 2, "disagree": 1}, "on_each_pair's_order": {"agree": 1, "disagree": 2}}, "HSE06-D3(BJ) against r²SCAN+rVV10": {"on_each_member's_sign": {"agree": 3, "disagree": 0}, "on_each_pair's_order": {"agree": 3, "disagree": 0}, "mean_difference": -0.25, "mean_absolute_difference_as_percent_of_the_mean_size": 19.0, "mean_absolute_difference_in_changes_between_members_as_percent_of_their_mean_size": 164.7}, "rev-vdW-DF2 against r²SCAN+rVV10": {"on_each_member's_sign": {"agree": 3, "disagree": 0}, "on_each_pair's_order": {"agree": 3, "disagree": 0}, "mean_difference": 0.223, "mean_absolute_difference_as_percent_of_the_mean_size": 17.0, "mean_absolute_difference_in_changes_between_members_as_percent_of_their_mean_size": 41.2}, "RPBE against r²SCAN+rVV10": {"on_each_member's_sign": {"agree": 2, "disagree": 1}, "on_each_pair's_order": {"agree": 1, "disagree": 2}, "mean_difference": 1.2, "mean_absolute_difference_as_percent_of_the_mean_size": 91.6, "mean_absolute_difference_in_changes_between_members_as_percent_of_their_mean_size": 247.1}}}]}